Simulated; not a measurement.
{"material": "Bi(0001) on CaMoO₄(001) (scheelite structure)", "family": "metal films on oxides and halides", "design": {"metal": "Bi(0001)", "substrate": "CaMoO4(001)"}, "interface": "Bi(0001) on CaMoO₄(001) (scheelite structure)", "metal_structure": "α-arsenic", "model": "A clean film on a clean face, at 0 K. It is strained to a common cell with at least six of its atoms to a layer, and never to a smaller one or a multiple of that, even where the two lattices match, so it usually meets the face at many different sites. The work of adhesion is the work to part them, or twice the metal's surface energy if that is less. The contact angle follows from it by the Young–Dupré equation.", "method": "r²SCAN+rVV10 with PAW at 450 eV, in the DFT code. The learned potential PET-MAD searched for the face's reconstruction and the film's placing, and DFT relaxed the lowest that it found, with the ceramic's lower half held and the film's outer layers rigid. There is no dipole correction. Each material's crystal and surface energy, and an insulator's band edges, were calculated once beforehand, and aren't among this design's timed runs.", "check_against_measurements": {"summary": "The work of adhesion was compared with published wetting, mostly read at second hand (Harding 1970, Ogino 1973, Li 1992, Gladkikh 2015, and others). Nearly all is of liquid drops, whose works were divided by 0.78, the median ratio of the liquids' measured tensions to the calculated surface energies. On 46 pairs, changes were 0.73 J/m² off, against 0.84 for predicting none, but changes of substrate alone were no better than predicting none, and Fe, Co and Ni on silica came out about 1 J/m² too low. So the least change is supported only for a change of metal. A single contact angle, fitted to all pairs, does better, at 0.60. Pairs that reacted in the laboratory were left out, though some are allowed here, such as Ti on MgO. The angle was not scored, and the height and the barrier are unchecked. Three pairs that were found later, on Y₂O₃ and BaTiO₃, were missed by 0.4 to 0.6 J/m², and leave those figures nearly as they are. Only 16 of the listed crystals were compared, so the rest are unchecked, as are films of Sb, Bi and compounds.", "properties": {"work of adhesion": {"bar": "missed, with an error in a change of 0.73 J/m² where at most 0.45 was allowed, and 73% of signs right where 80% were needed", "least_change_taken_as_resolved": "0.8 J/m²"}}, "failed": {"a work of adhesion's change between two substrates": "an error in a change of 0.68 J/m², against a bar of 0.45 and 0.60 for predicting no change"}}, "warnings": ["To fit the cell, the film is strained by over 7% in one direction, far more than a thick film would hold. The work to part is that strained film's, while the metal's surface energy, which sets the contact angle and caps the work of adhesion, is the unstrained one.", "A barrier below about 1 eV may be no barrier at all, since r²SCAN's Fermi level stops near its own conduction edge, which lies up to 0.8 eV below HSE06's.", "There is no Hubbard U, and no spin unless the metal is a magnet, so electrons that pass to the oxide's cations are poorly described.", "There is no spin–orbit coupling, which weakens the bonds of metallic bismuth, and lowers the conduction edge of a compound of lead or bismuth."], "work_of_adhesion_J_per_m2": 0.28, "work_to_part_J_per_m2": 0.28, "work_to_part_before_sides_relax_J_per_m2": 0.29, "work_to_part_by_PET_MAD_J_per_m2": 0.16, "given_back_as_sides_relax_J_per_m2": {"film": 0.01, "ceramic": 0.0}, "contact_angle_degrees": 96, "metal_surface_energy_J_per_m2": 0.31, "ceramic_surface_energy_mean_of_both_faces_J_per_m2": 0.72, "first_layer_above_highest_ceramic_atom_angstrom": 2.79, "first_layer_to_nearest_ceramic_atom": {"Bi–O": {"least_angstrom": 3.22, "mean_angstrom": 3.48, "film_atoms": 6, "film_atoms_near_the_least": 4, "near_means_within_angstrom": 0.35}, "Bi–Ca": {"least_angstrom": 3.73, "mean_angstrom": 4.32, "film_atoms": 6, "film_atoms_near_the_least": 3, "near_means_within_angstrom": 0.35}, "Bi–Mo": {"least_angstrom": 3.97, "mean_angstrom": 4.37, "film_atoms": 6, "film_atoms_near_the_least": 3, "near_means_within_angstrom": 0.35}}, "in_the_top_angstrom_of_a_cell_of_the_bare_face": "2 O and 1 Mo", "area_angstrom2": 108.2, "film_principal_strains": [0.0849, -0.0604], "angle_as_laid_between_film_shortest_in_plane_bond_and_face_shortest_repeat_degrees": 11.3, "k_mesh": [4, 2, 1], "electron_barrier_with_HSE06_edges_eV": 0.75, "ceramic_HSE06_gap_on_its_mesh_eV": 4.86, "barrier_range_over_the_middle_atoms_eV": 0.13, "barrier_definition": "The bulk's HSE06 conduction edge, lined up on the electrostatic potential at the slab's middle atoms, less the slab's r²SCAN+rVV10 Fermi level. The range is the span of those atoms' line-ups. That span is between single sites of a thin, relaxed slab, and isn't the mean's error. In 173 test designs the innermost atoms alone moved the mean by at most about 0.25 eV.", "bulk_HSE06_and_r2SCAN_edges_seconds_on_16_CPUs": 61, "crystals": ["CaMoO₄ is indexed in I41/a, with a = 5.202 Å, c = 11.306 Å, as DFT relaxed it. It started from the Crystallography Open Database's entry 1570754, which PET-MAD relaxed first.", "Bi is indexed in R-3m, with a = 4.521 Å, c = 12.034 Å, as DFT relaxed it. It started from the Crystallography Open Database's entry 9009658, which PET-MAD relaxed first."], "structure_relaxed_by_PET_MAD": {"cell_angstrom": [[5.202, 5.202, 0.0], [-10.404, 10.404, 0.0], [0.0, 0.0, 34.012]], "elements": ["O", "O", "O", "O", "O", "O", "O", "O", "Ca", "Ca", "Ca", "Ca", "Mo", "Mo", "Mo", "Mo", "O", "O", "O", "O", "O", "O", "O", "O", "O", "O", "O", "O", "O", "O", "O", "O", "Ca", "Ca", "Ca", "Ca", "Mo", "Mo", "Mo", "Mo", "O", "O", "O", "O", "O", "O", "O", "O", "O", "O", "O", "O", "O", "O", "O", "O", "Ca", "Ca", "Ca", "Ca", "Mo", "Mo", "Mo", "Mo", "O", "O", "O", "O", "O", "O", "O", "O", "O", "O", "O", "O", "O", "O", "O", "O", "Ca", "Ca", "Ca", "Ca", "Mo", "Mo", "Mo", "Mo", "O", "O", "O", "O", "O", "O", "O", "O", "Bi", "Bi", "Bi", "Bi", "Bi", "Bi", "Bi", "Bi", "Bi", "Bi", "Bi", "Bi", "Bi", "Bi", "Bi", "Bi", "Bi", "Bi", "Bi", "Bi", "Bi", "Bi", "Bi", "Bi", "Bi", "Bi", "Bi", "Bi", "Bi", "Bi", "Bi", "Bi", "Bi", "Bi", "Bi", "Bi"], "positions_angstrom": [[-4.335, 8.962, 5.501], [-4.335, 14.164, 5.501], [0.867, 3.76, 5.501], [0.867, 8.962, 5.501], [-0.864, 6.645, 5.5], [-6.066, 6.645, 5.5], [-6.066, 11.847, 5.5], [-0.864, 1.443, 5.5], [-2.6, 5.202, 6.517], [-2.6, 10.404, 6.517], [-7.802, 10.404, 6.517], [2.602, 5.202, 6.517], [-5.2, 7.803, 6.484], [-5.2, 13.005, 6.484], [0.002, 2.601, 6.484], [0.002, 7.803, 6.484], [-1.29, 8.691, 7.385], [-6.492, 8.691, 7.385], [-6.492, 13.893, 7.385], [-1.29, 3.489, 7.385], [-3.909, 6.914, 7.385], [-3.909, 12.116, 7.385], [1.293, 1.712, 7.385], [1.293, 6.914, 7.385], [-3.95, 9.563, 8.304], [-9.152, 9.563, 8.304], [1.252, 4.361, 8.304], [-3.95, 4.361, 8.304], [-1.25, 6.042, 8.304], [-1.25, 11.244, 8.304], [-6.452, 11.244, 8.304], [3.952, 6.042, 8.304], [-2.6, 7.803, 9.239], [-7.802, 7.803, 9.239], [-7.802, 13.005, 9.239], [-2.6, 2.601, 9.239], [-5.201, 5.202, 9.254], [-5.201, 10.404, 9.254], [-10.403, 10.404, 9.254], [0.001, 5.202, 9.254], [-0.794, 9.142, 10.218], [-5.996, 9.142, 10.218], [-5.996, 14.344, 10.218], [-0.794, 3.94, 10.218], [-4.408, 6.464, 10.218], [-4.408, 11.666, 10.218], [0.794, 1.262, 10.218], [0.794, 6.464, 10.218], [-1.8, 6.46, 11.176], [-1.799, 11.657, 11.175], [-7.004, 11.655, 11.18], [3.399, 6.456, 11.179], [-3.399, 9.152, 11.177], [-8.603, 9.151, 11.176], [1.801, 3.944, 11.175], [-3.398, 3.946, 11.176], [-5.198, 7.799, 12.105], [-5.206, 13.004, 12.106], [-0.005, 2.6, 12.11], [0.004, 7.799, 12.109], [-2.597, 5.202, 12.131], [-2.597, 10.404, 12.134], [-7.806, 10.402, 12.137], [2.599, 5.2, 12.133], [-1.343, 9.562, 13.089], [-6.552, 9.556, 13.092], [3.851, 4.359, 13.092], [-1.344, 4.367, 13.088], [-3.848, 6.041, 13.094], [-3.849, 11.249, 13.092], [-9.058, 11.245, 13.093], [1.346, 6.035, 13.092], [-3.885, 8.677, 14.046], [-3.891, 13.882, 14.042], [1.305, 3.47, 14.05], [1.31, 8.668, 14.054], [-1.302, 6.933, 14.056], [-6.506, 6.925, 14.044], [-6.517, 12.126, 14.051], [-1.311, 1.73, 14.058], [0.013, 10.4, 14.856], [-5.2, 10.403, 14.839], [-5.216, 15.604, 14.858], [0.0, 5.2, 14.871], [-2.59, 7.812, 14.945], [-2.596, 13.009, 14.928], [-7.813, 12.998, 14.944], [2.601, 7.804, 14.959], [-3.448, 6.65, 15.952], [-3.454, 11.851, 15.942], [-8.674, 11.83, 15.942], [1.747, 6.632, 15.955], [-1.734, 8.985, 15.94], [-6.938, 8.967, 15.938], [3.447, 3.758, 15.948], [-1.746, 3.779, 15.945], [-6.054, 16.414, 18.657], [-1.713, 17.264, 18.736], [-9.51, 19.866, 18.668], [-5.174, 20.734, 18.67], [-12.998, 23.32, 18.832], [-8.665, 24.196, 18.758], [-6.992, 18.923, 20.223], [-2.655, 19.816, 20.241], [-10.427, 22.337, 20.325], [-6.099, 23.248, 20.249], [-3.568, 15.5, 20.3], [-9.625, 26.699, 20.356], [-4.686, 17.77, 22.888], [-5.553, 13.435, 22.888], [-8.154, 21.238, 22.888], [-9.021, 16.903, 22.888], [-11.622, 24.706, 22.888], [-12.489, 20.371, 22.888], [-6.42, 16.036, 24.501], [-2.085, 16.903, 24.501], [-9.888, 19.504, 24.501], [-5.553, 20.371, 24.501], [-13.356, 22.972, 24.501], [-9.021, 23.839, 24.501], [-7.287, 18.637, 26.9], [-2.952, 19.504, 26.9], [-10.755, 22.105, 26.9], [-6.42, 22.972, 26.9], [-3.819, 15.169, 26.9], [-9.888, 26.44, 26.9], [-4.686, 17.77, 28.512], [-5.553, 13.435, 28.512], [-8.154, 21.238, 28.512], [-9.021, 16.903, 28.512], [-11.622, 24.706, 28.512], [-12.489, 20.371, 28.512]]}, "structure_relaxed_by_DFT": {"cell_angstrom": [[5.202, 5.202, 0.0], [-10.404, 10.404, 0.0], [0.0, 0.0, 34.012]], "elements": ["O", "O", "O", "O", "O", "O", "O", "O", "Ca", "Ca", "Ca", "Ca", "Mo", "Mo", "Mo", "Mo", "O", "O", "O", "O", "O", "O", "O", "O", "O", "O", "O", "O", "O", "O", "O", "O", "Ca", "Ca", "Ca", "Ca", "Mo", "Mo", "Mo", "Mo", "O", "O", "O", "O", "O", "O", "O", "O", "O", "O", "O", "O", "O", "O", "O", "O", "Ca", "Ca", "Ca", "Ca", "Mo", "Mo", "Mo", "Mo", "O", "O", "O", "O", "O", "O", "O", "O", "O", "O", "O", "O", "O", "O", "O", "O", "Ca", "Ca", "Ca", "Ca", "Mo", "Mo", "Mo", "Mo", "O", "O", "O", "O", "O", "O", "O", "O", "Bi", "Bi", "Bi", "Bi", "Bi", "Bi", "Bi", "Bi", "Bi", "Bi", "Bi", "Bi", "Bi", "Bi", "Bi", "Bi", "Bi", "Bi", "Bi", "Bi", "Bi", "Bi", "Bi", "Bi", "Bi", "Bi", "Bi", "Bi", "Bi", "Bi", "Bi", "Bi", "Bi", "Bi", "Bi", "Bi"], "positions_angstrom": [[-4.335, 8.962, 5.501], [-4.335, 14.164, 5.501], [0.867, 3.76, 5.501], [0.867, 8.962, 5.501], [-0.864, 6.645, 5.5], [-6.066, 6.645, 5.5], [-6.066, 11.847, 5.5], [-0.864, 1.443, 5.5], [-2.6, 5.202, 6.517], [-2.6, 10.404, 6.517], [-7.802, 10.404, 6.517], [2.602, 5.202, 6.517], [-5.2, 7.803, 6.484], [-5.2, 13.005, 6.484], [0.002, 2.601, 6.484], [0.002, 7.803, 6.484], [-1.29, 8.691, 7.385], [-6.492, 8.691, 7.385], [-6.492, 13.893, 7.385], [-1.29, 3.489, 7.385], [-3.909, 6.914, 7.385], [-3.909, 12.116, 7.385], [1.293, 1.712, 7.385], [1.293, 6.914, 7.385], [-3.95, 9.563, 8.304], [-9.152, 9.563, 8.304], [1.252, 4.361, 8.304], [-3.95, 4.361, 8.304], [-1.25, 6.042, 8.304], [-1.25, 11.244, 8.304], [-6.452, 11.244, 8.304], [3.952, 6.042, 8.304], [-2.6, 7.803, 9.239], [-7.802, 7.803, 9.239], [-7.802, 13.005, 9.239], [-2.6, 2.601, 9.239], [-5.201, 5.202, 9.254], [-5.201, 10.404, 9.254], [-10.403, 10.404, 9.254], [0.001, 5.202, 9.254], [-0.794, 9.142, 10.218], [-5.996, 9.142, 10.218], [-5.996, 14.344, 10.218], [-0.794, 3.94, 10.218], [-4.408, 6.464, 10.218], [-4.408, 11.666, 10.218], [0.794, 1.262, 10.218], [0.794, 6.464, 10.218], [-1.8, 6.445, 11.136], [-1.8, 11.643, 11.135], [-7.006, 11.639, 11.14], [3.398, 6.442, 11.141], [-3.399, 9.166, 11.138], [-8.605, 9.165, 11.136], [1.799, 3.959, 11.137], [-3.399, 3.96, 11.138], [-5.196, 7.8, 12.105], [-5.208, 13.005, 12.105], [-0.006, 2.601, 12.11], [0.005, 7.801, 12.109], [-2.598, 5.202, 12.117], [-2.597, 10.404, 12.12], [-7.808, 10.402, 12.123], [2.596, 5.2, 12.12], [-1.346, 9.549, 13.06], [-6.558, 9.538, 13.065], [3.846, 4.346, 13.065], [-1.346, 4.354, 13.06], [-3.846, 6.054, 13.065], [-3.848, 11.264, 13.062], [-9.062, 11.258, 13.06], [1.346, 6.049, 13.064], [-3.885, 8.701, 13.962], [-3.897, 13.908, 13.952], [1.303, 3.494, 13.965], [1.311, 8.689, 13.97], [-1.302, 6.913, 13.969], [-6.505, 6.9, 13.952], [-6.526, 12.098, 13.958], [-1.319, 1.708, 13.973], [0.018, 10.401, 14.869], [-5.203, 10.402, 14.853], [-5.222, 15.605, 14.87], [-0.003, 5.199, 14.88], [-2.588, 7.812, 14.858], [-2.6, 13.005, 14.828], [-7.818, 12.992, 14.855], [2.594, 7.798, 14.877], [-3.444, 6.664, 15.866], [-3.461, 11.861, 15.84], [-8.687, 11.844, 15.853], [1.736, 6.645, 15.876], [-1.73, 8.971, 15.853], [-6.944, 8.942, 15.847], [3.452, 3.729, 15.86], [-1.751, 3.757, 15.864], [-6.082, 16.344, 18.598], [-1.724, 17.161, 18.694], [-9.589, 19.834, 18.595], [-5.228, 20.684, 18.611], [-13.072, 23.253, 18.798], [-8.776, 24.184, 18.703], [-7.062, 18.866, 20.159], [-2.698, 19.739, 20.186], [-10.503, 22.293, 20.297], [-6.189, 23.215, 20.186], [-3.615, 15.43, 20.285], [-9.681, 26.644, 20.385], [-4.649, 17.804, 22.764], [-5.516, 13.47, 22.764], [-8.117, 21.272, 22.764], [-8.984, 16.938, 22.764], [-11.585, 24.74, 22.764], [-12.452, 20.406, 22.764], [-6.383, 16.07, 24.377], [-2.048, 16.938, 24.377], [-9.851, 19.538, 24.377], [-5.516, 20.406, 24.377], [-13.319, 23.006, 24.377], [-8.984, 23.874, 24.377], [-7.25, 18.672, 26.776], [-2.915, 19.538, 26.776], [-10.718, 22.14, 26.776], [-6.383, 23.006, 26.776], [-3.782, 15.204, 26.776], [-9.851, 26.474, 26.776], [-4.649, 17.804, 28.388], [-5.516, 13.47, 28.388], [-8.117, 21.272, 28.388], [-8.984, 16.938, 28.388], [-11.585, 24.74, 28.388], [-12.452, 20.406, 28.388]]}, "run_times": ["search of a film's placings with PET-MAD (132 atoms): 98 s on 16 vCPUs (Intel Xeon).", "r²SCAN+rVV10 relaxation of a slab, 5 runs (36 to 132 atoms): 35 to 448 s each on 16 vCPUs (AMD EPYC).", "r²SCAN+rVV10 levels of a slab (132 atoms): 161 s on 16 vCPUs (AMD EPYC)."]}